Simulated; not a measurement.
{"formula": "NaLiZn2H6", "space_group": "C2/c", "property": "spin–orbit splittings at the band edges", "method": {"name": "r²SCAN with spin–orbit coupling", "program": "dft", "known_error": "In our tests on 11 semiconductors with no atom heavier than tellurium, r²SCAN's split-off energies were typically 5% under the measured ones (in Carrier and Wei, arXiv:cond-mat/0403409), while its gaps are usually too narrow, and its spin splittings have had only one test against measurement (Sakano et al., arXiv:1205.3005)."}, "notes": ["The bands, and so the gap, were made self-consistent with spin–orbit coupling, with no atom moved.", "The crystal has an inversion, which with time reversal keeps every level twofold, so no band's spins are split.", "Coordinates of k are in the reciprocal axes of the conventional cell.", "The remaining notes are on the crystal's structure and ground state.", "The gap in r²SCAN is typically 20 to 30% too narrow, by our tests."], "values": {"r²SCAN_gap_without_the_coupling_eV": 3.44, "r²SCAN_gap_with_the_coupling_eV": 3.44, "valence_top_at": "near k = (0.71, 0, −0.56)", "conduction_bottom_at": "Γ", "valence_spin_splitting_meV": 0, "valence_spin_splitting_coefficient_α_eV_Å": 0, "conduction_spin_splitting_meV": 0, "conduction_spin_splitting_coefficient_α_eV_Å": 0}, "structure": {"cell": {"a": 10.044, "b": 9.255, "c": 5.482, "beta": 113.38}, "sites": [["Na", "4e", 0, 0.1049, 0.25], ["Li", "4e", 0, 0.7311, 0.25], ["Zn", "8f", 0.2112, 0.4103, 0.1808], ["H", "8f", 0.1142, 0.1049, 0.6899], ["H", "8f", 0.1148, 0.2667, 0.1191], ["H", "8f", 0.1551, 0.5204, 0.3673]], "relaxed_in": "r²SCAN", "starting_structure": "a calculated one from the Alexandria database"}, "ground_state": {"method": "r²SCAN", "program": "dft", "energy_above_hull_meV_per_atom": 30, "magnetic_order": "none"}, "notes_on_the_results": {"notes": ["Without the coupling, neither edge is a threefold level that lies clear of the other bands, so no split-off energy is given."]}, "run_times": {"this_property": ["r²SCAN+SOC single point with band energies (20 atoms, 45 k-points, with a search for the band edges over many further k-points): 11 s on 16 vCPUs (Intel Xeon)."]}}